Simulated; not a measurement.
{"formula": "TaS2", "space_group": "R-3m", "property": "one free layer's structure and bands, and the energy to peel it off the crystal", "method": {"name": "r²SCAN+rVV10", "program": "dft", "known_error": "In our tests its exfoliation energies lay within the wide scatter of measurements for three crystals and 35% under the one measurement for a fourth, and of gapless layers only graphene has been compared, whose work function it put 0.3 eV too low."}, "notes": ["The layer's values leave out spin–orbit coupling.", "The shortest contact between the crystal's layers is S–S.", "The layer was relaxed with about 14 Å of vacuum between its images, keeping its symmetry, and wasn't tested for distortions or unstable vibrations. Its cell is converged to about 0.3% by its stress, with any steps made between relaxations in fixed cells.", "The space group and the ground state are the bulk crystal's, as are the sizes of the errors in the later notes, though their warnings about the method hold for the layer too."], "caution": "Some of these results are doubtful; see the notes after them.", "values": {"exfoliation_energy_meV_per_Å2": 21.5, "exfoliation_energy_meV_per_atom": 70, "exfoliation_energy_from_a_better_stacking_meV_per_Å2": 23.0, "layer_band_gap_eV": 0.0, "layer_states_at_fermi_level_per_eV_per_atom": 0.47, "layer_work_function_eV": 5.16, "layer_magnetic_order": "none", "layer_thickness_between_outermost_nuclei_Å": 3.04, "layer_strain_when_freed_percent": 0.2, "layer_spacing_in_the_crystal_Å": 6.08, "shortest_contact_between_layers_Å": 3.61}, "structure": {"free_layer": {"layer_group_in_its_standard_setting": "p-3m1", "cell": {"a": 3.369, "b": 3.369, "gamma": 120.0}, "columns": ["element", "x", "y", "height_Å"], "atoms": [["Ta", 0.0, 0.0, 0.0], ["S", 0.3333, 0.6667, -1.518], ["S", 0.6667, 0.3333, 1.518]], "relaxed_in": "r²SCAN+rVV10"}, "bulk_crystal": {"cell": {"a": 3.364, "c": 18.245}, "sites": [["Ta", "3a", 0, 0, 0], ["S", "6c", 0, 0, 0.25]], "relaxed_in": "r²SCAN+rVV10", "starting_structure": "a calculated one from the Materials Project"}}, "ground_state": {"method": "r²SCAN+rVV10", "program": "dft", "energy_above_hull_meV_per_atom": 28, "magnetic_order": "none"}, "notes_on_the_results": {"notes": ["By an estimate from runs of rigid layers, the crystal would gain 1.5 meV/Å² by sliding its layers to another stacking.", "The remaining notes are on the crystal's structure and ground state.", "The crystal lies 28 meV per atom above another structure of this formula, a measured one (COD 9007815) in space group P6_3/mmc."]}, "run_times": {"this_property": ["r²SCAN+rVV10 single point, 8 runs (3 atoms): from 5 s (3,179 k-points) to 23 s (289 k-points, spin-polarised, cell with vacuum) on 4 vCPUs, summing to 88 s.", "r²SCAN+rVV10 single point (3 atoms, 3,179 k-points): 14 s on 16 vCPUs (Intel Xeon).", "r²SCAN+rVV10 relaxation in a fixed cell, 3 runs (3 atoms, 289 k-points, cell with vacuum): from 12 s to 18 s (both of those: 4 steps) on 4 vCPUs, summing to 46 s.", "r²SCAN+rVV10 single point with band energies (3 atoms, 289 k-points, bands at 168 k-points, cell with vacuum): 16 s on 4 vCPUs (Intel Xeon).", "Together these used 14 vCPU-minutes."]}}